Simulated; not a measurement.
{"formula": "Ac3MoO6Cl3", "space_group": "P6_3/m", "property": "electric field gradients and quadrupole couplings", "method": {"name": "r²SCAN", "program": "dft", "known_error": "In our tests on 74 crystals, 83 quadrupole couplings of various elements lay typically 10% from the measured ones, and within 25% four times in five, though small ones can be far off."}, "notes": ["The gradients are for atoms at rest. Vzz is the tensor's principal value of largest size. A coupling is the size of eQVzz/h, for the isotope's tabulated quadrupole moment Q (Stone, IAEA, INDC(NDS)-0833, 2021).", "We haven't compared a gradient at Ac with measurement, so the known error doesn't cover it.", "The values leave out spin–orbit coupling.", "The remaining notes are on the crystal's structure and ground state.", "The gap in r²SCAN is typically 20 to 30% too narrow, by our tests."], "values": {"sites": {"Ac": {"Vzz_1e21_V_per_m2": -8.64, "asymmetry": 0.66}, "Mo": {"Vzz_1e21_V_per_m2": -18.6, "asymmetry": 0.0, "isotope": "95Mo", "quadrupole_coupling_size_MHz": 9.9, "highest_NQR_line_MHz": 2.97}, "O": {"Vzz_1e21_V_per_m2": 4.9, "asymmetry": 0.7, "isotope": "17O", "quadrupole_coupling_size_MHz": 3.03, "highest_NQR_line_MHz": 0.843}, "Cl": {"Vzz_1e21_V_per_m2": -2.95, "asymmetry": 0.46, "Vzz_axis": "at right angles to c", "isotope": "35Cl", "quadrupole_coupling_size_MHz": 5.82, "highest_NQR_line_MHz": 3.01}}}, "structure": {"cell": {"a": 9.681, "c": 5.573}, "sites": [["Ac", "6h", 0.4051, 0.0902, 0.25], ["Mo", "2c", "1/3", "2/3", 0.25], ["O", "12i", 0.1678, 0.5294, 0.0275], ["Cl", "6h", 0.047, 0.8058, 0.25]], "relaxed_in": "r²SCAN", "starting_structure": "a guess, made by putting other elements into another crystal's structure, and relaxing or resizing it with learned potentials"}, "ground_state": {"method": "r²SCAN", "program": "dft", "energy_above_hull_meV_per_atom": 0, "magnetic_order": "none"}, "notes_on_the_results": {"notes": ["By Löwdin's projections, Cl's p orbital along the axis of Vzz holds 1.83 electrons, and the two across it 1.77 each on average. These counts move charge from anions to cations, so they compare only between sites with like neighbours, and to about 0.03 electron. In our tests an imbalance of under 0.2 electron followed the gradient poorly."]}, "run_times": {"this_property": ["r²SCAN single point with electric field gradients (26 atoms, 112 k-points): 15 s on 16 vCPUs (Intel Xeon).", "r²SCAN single point (26 atoms, 112 k-points): 28 s on 16 vCPUs (Intel Xeon).", "Together these used 11 vCPU-minutes."]}}